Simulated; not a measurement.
{"formula": "BaSr2Ag2", "space_group": "P2_1/m", "property": "optical response and colour of a metal", "method": {"name": "r²SCAN", "program": "dft", "known_error": "In our tests on 21 metals, its reflectance near 633 nm missed the measured one by 4 percentage points in the median, but by 19 to 28 in copper, TiN and AuAl₂, and in an earlier test by 38 in VN."}, "notes": ["The spectrum is that of independent particles, without local fields or spin–orbit coupling. The free electrons' damping isn't calculated, but taken as 0.1 eV. The transitions between bands are smeared by 0.1 eV, and their lifetimes, which would smooth peaks and dips, are left out.", "A reflectance is a flat surface's at normal incidence, and the colour is that of its mirror reflection in daylight. They and ε are means over polarisations. The film is free-standing and has that mean ε, and the sunlight is AM1.5G. The sphere is far smaller than the wavelength, and a value for a range is a mean over photon energy.", "r²SCAN puts the filled d bands of Ag too high, so any transitions from them begin too low, in a true metal by some tenths of an eV.", "The lowest plasmon is taken as the first energy at which ε₁ rises through zero with an ε₂ under 2, or under 5 if that zero is sharp. The strongest peak of energy loss can lie far higher. Over 8 eV ε₁ often grazes zero, so the plasmon can be many eV wide, and another zero could have counted. Its energy hasn't been tested against measurement."], "structure": {"cell": {"a": 6.275, "b": 5.053, "c": 12.338, "beta": 98.58}, "sites": [["Ba", "2e", 0.0866, 0.25, 0.2829], ["Sr", "2e", 0.2537, 0.25, 0.9661], ["Sr", "2e", 0.3969, 0.25, 0.6198], ["Ag", "2e", 0.7218, 0.25, 0.8646], ["Ag", "2e", 0.8792, 0.25, 0.5182]], "relaxed_in": "r²SCAN", "starting_structure": "a calculated one from the Alexandria database"}, "values": {"unscreened_plasma_energy_of_free_electrons_eV": 2.65, "least_unscreened_plasma_energy_over_polarisations_eV": 2.32, "polarisation_of_plasmon_and_onset": "in the direction in which the crystal conducts best", "lowest_plasmon_eV": 8.05, "interband_onset_eV": null, "reflectance_percent": {"450 nm": 50, "550 nm": 61, "633 nm": 64, "650 nm": 64}, "permittivity_at_633_nm": {"ε1": -7.7, "ε2": 9.3}, "interband_ε2": {"0.5 eV": 46, "0.75 eV": 33, "1 eV": 29, "1.25 eV": 24, "1.5 eV": 17, "2 eV": 8.6, "3 eV": 3.9, "5 eV": 2.2}, "plasmonic_quality_−ε1/ε2_at_633_nm": 0.83, "colour_CIELAB": {"L*": 82, "a*": -1, "b*": 9, "C*": 9}, "sunlight_absorbed_by_an_opaque_piece_percent": 38, "daylight_through_a_10_nm_film_percent": 49, "width_of_hyperbolic_range_eV": 0.0, "absorption_of_a_small_sphere_in_water_um2_per_um3": {"400 to 700 nm": 48, "700 to 1350 nm": 6.9}, "mean_interband_ε2_from_800_to_2500_nm": 28}, "ground_state": {"method": "r²SCAN", "program": "dft", "energy_above_hull_meV_per_atom": 43, "magnetic_order": "none"}, "notes_on_the_results": {"notes": ["The free electrons' plasma energy is 2.65 eV (3.0 along b, 2.6 along a and 2.3 perpendicular to the ab plane). The plasmon is given for light polarised in the direction in which the crystal conducts best. That polarisation's ε₁ first rises through zero at 3.75 eV, but with an ε₂ of 2.9 that is too damped to count as a plasmon. With such a loss a zero counts only if its width is under a fifth of its energy, and this one's width is more than that energy. The lowest zero that is sharp, or has little loss, is the plasmon at 8.05 eV.", "Up to 8 eV, the mean ε₂ of the transitions between bands has a local peak of 2.5 at 5.3 eV. For light polarised in the direction in which the crystal conducts best, the ε₂ of the transitions between bands is already over 1 at 0.3 eV, the lowest energy that is looked at, so no onset is given. A clear window, in which it stays under 1 just above the plasmon, is looked for only where the plasmon lies under 5 eV.", "At 633 nm, depending on the polarisation, the reflectance runs from 59 to 68%, a contrast of 9 points.", "Between 0.5 and 5 eV, a small sphere of it in water absorbs with its most prominent peak at 3.40 eV, where its cross-section for each volume is 96 μm² per μm³ and ε is −2.7 + 2.5i for the polarisation that absorbs most. The sphere's plasmon needs ε₁ near −3.5 and a small ε₂.", "From 4.37 eV to 4.95 eV, ε₁ is negative for one polarisation and positive for another, and that is the widest of several such stretches. But to count as hyperbolic it has to be larger in size than ε₂ in both, and no such range is 0.05 eV wide. Within that stretch it comes nearest at 4.58 eV, where ε is −0.24 + 1.5i at 17° from a and 0.31 + 2.1i at 26° from c.", "The remaining notes are on the crystal's structure and ground state.", "Another structure of this formula, one from Alexandria in space group P4/mbm, lies 13 meV per atom below the crystal."]}, "run_times": {"this_property": ["r²SCAN single point with independent-particle optics (10 atoms, 168 k-points, 84-point k-mesh for the optics, 202 bands, k·p interpolation between the k-points): 49 s on 16 vCPUs (AMD EPYC)."]}}